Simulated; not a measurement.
{"formula": "CuZnGa3", "space_group": "C2/m", "property": "electric field gradients and quadrupole couplings", "method": {"name": "r²SCAN", "program": "dft", "known_error": "In our tests on 74 crystals, 83 quadrupole couplings of various elements lay typically 10% from the measured ones, and within 25% four times in five, though small ones can be far off."}, "notes": ["The gradients are for atoms at rest. Vzz is the tensor's principal value of largest size. A coupling is the size of eQVzz/h, for the isotope's tabulated quadrupole moment Q (Stone, IAEA, INDC(NDS)-0833, 2021). A site's number counts its element's sites in the structure's order."], "caution": "Some of these results are doubtful; see the notes after them.", "structure": {"cell": {"a": 8.273, "b": 7.783, "c": 5.861, "beta": 119.4}, "sites": [["Cu", "4i", 0.2439, 0, 0.4924], ["Zn", "4i", 0.4144, 0, 0.2401], ["Ga", "4i", 0.0942, 0, 0.7774], ["Ga", "8j", 0.1656, 0.253, 0.1937]], "relaxed_in": "r²SCAN", "starting_structure": "a calculated one from the Alexandria database"}, "values": {"sites": {"Cu": {"Vzz_1e21_V_per_m2": -1.26, "asymmetry": 0.06, "Vzz_axis": "along its bonds to Ga and Zn", "isotope": "63Cu", "quadrupole_coupling_size_MHz": 6.7, "highest_NQR_line_MHz": 3.35}, "Zn": {"Vzz_1e21_V_per_m2": -4.2, "asymmetry": 0.75, "isotope": "67Zn", "quadrupole_coupling_size_MHz": 12.4, "highest_NQR_line_MHz": 3.41}, "Ga1": {"Vzz_1e21_V_per_m2": -6.49, "asymmetry": 0.43, "isotope": "69Ga", "quadrupole_coupling_size_MHz": 26.8, "highest_NQR_line_MHz": 13.8}, "Ga2": {"Vzz_1e21_V_per_m2": 5.37, "asymmetry": 0.13, "isotope": "69Ga", "quadrupole_coupling_size_MHz": 22.2, "highest_NQR_line_MHz": 11.1}}}, "ground_state": {"method": "r²SCAN", "program": "dft", "energy_above_hull_meV_per_atom": 107, "magnetic_order": "none"}, "notes_on_the_results": {"notes": ["At Cu, a coarser mesh of k-points changes the gradient by 8%.", "By Löwdin's projections, Cu's d orbitals hold 9.70 electrons, and dxy + dx²−y² − (dxz + dyz)/2 − dz² is −0.01, with z along the axis of Vzz. These counts move charge from anions to cations, so they compare only between sites with like neighbours, and to about 0.03 electron. A positive imbalance makes Vzz more positive, but uneven p orbitals, which aren't counted, often outweigh it.", "At Zn, Ga1 and Ga2, a coarser mesh of k-points may change the gradient by up to a quarter, or by 0.04 × 10²¹ V/m² where it is small."]}, "run_times": {"this_property": ["r²SCAN single point with electric field gradients, 2 runs (10 atoms): 21 s (1,089 k-points) and 47 s (2,475 k-points) on 16 vCPUs (Intel Xeon).", "r²SCAN single point (10 atoms, 567 k-points): 29 s on 16 vCPUs (Intel Xeon).", "Together these used 26 vCPU-minutes."]}}